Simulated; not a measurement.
{"formula": "CaPd2", "space_group": "Fd-3m", "property": "phonon spectrum", "method": {"name": "harmonic phonons by finite displacements in r²SCAN", "program": "The DFT code for the forces and phonopy 4.13 for the interpolation, with our own scripts for the force constants and sums", "known_error": "In our tests on crystals that r²SCAN makes metals without moments, the entropy at 298 K was typically 2% from the measured one and at worst 13% too low (13 crystals), the highest optical frequency at Γ, without any longitudinal shift, typically 4% and at worst 14% (14), and the zone's boundary wasn't tested."}, "notes": ["The force constants are from frozen waves at 3 distinct wavevectors, on a superlattice that is at least 10 Å across.", "The electrons are smeared by 0.15 eV, which weakens any anomaly that comes from the Fermi surface.", "The sums over the modes are given whether or not the crystal survives to each temperature, and leave out anharmonicity, thermal expansion and the electrons' part.", "The k-points can move a metal's low modes far: in our tests a denser mesh raised one by half in one metal, and made a large imaginary one real in another.", "An instability that the Fermi surface causes between the calculated wavevectors could be missed, as could a weak one to a uniform strain.", "The Debye temperature is that of a Debye spectrum with the same mean frequency, and can lie far from the usual one, which rests on the sound waves.", "The dispersion's lines are in the reciprocal axes of the conventional cell, and run from Γ up to the wave that doubles the primitive cell. A point with * is interpolated, which is least sure for the lowest branches, and can make a real mode imaginary."], "caution": "The crystal's structure or ground state is in some doubt; see the notes after the results.", "structure": {"origin_choice": 2, "cell": {"a": 7.668}, "sites": [["Ca", "8a", 0.125, 0.125, 0.125], ["Pd", "16d", 0.5, 0.5, 0.5]], "relaxed_in": "r²SCAN", "starting_structure": "a calculated one from the Materials Project"}, "values": {"has_imaginary_modes": false, "highest_frequency_cm-1": 251, "optical_frequencies_at_gamma_cm-1": [66, 66, 66, 125, 125, 125, 144, 144, 190, 190, 190, 200, 200, 200, 251], "frequencies_at_zone_boundary_cm-1": {"L": [52, 52, 65, 85, 85, 124, 124, 125, 128, 131, 131, 175, 175, 187, 200, 200, 206, 235], "X": [57, 57, 104, 104, 106, 106, 111, 111, 129, 129, 162, 162, 166, 166, 205, 205, 215, 215]}, "dispersion_cm-1": {"(ζ, 0, 0)": {"ζ = 0": [0, 0, 0, 66, 66, 66, 125, 125, 125, 144, 144, 190, 190, 190, 200, 200, 200, 251], "ζ = 1/4*": [28, 28, 46, 68, 68, 71, 125, 125, 129, 141, 143, 185, 185, 191, 197, 202, 202, 249], "ζ = 1/2*": [49, 49, 75, 75, 82, 86, 122, 122, 134, 138, 139, 177, 177, 188, 194, 204, 204, 242], "ζ = 3/4*": [56, 56, 90, 90, 96, 115, 115, 115, 124, 135, 149, 169, 169, 176, 202, 205, 205, 230], "ζ = 1": [57, 57, 104, 104, 106, 106, 111, 111, 129, 129, 162, 162, 166, 166, 205, 205, 215, 215]}, "(ζ, ζ, 0)": {"ζ = 0": [0, 0, 0, 66, 66, 66, 125, 125, 125, 144, 144, 190, 190, 190, 200, 200, 200, 251], "ζ = 1/4*": [26, 40, 65, 68, 70, 79, 122, 123, 134, 140, 141, 181, 186, 187, 199, 199, 205, 247], "ζ = 1/2*": [49, 76, 76, 80, 84, 110, 116, 121, 126, 132, 142, 172, 180, 190, 192, 198, 210, 234], "ζ = 3/4*": [57, 80, 92, 93, 98, 102, 113, 119, 121, 131, 154, 167, 171, 175, 202, 205, 212, 221], "ζ = 1": [57, 57, 104, 104, 106, 106, 111, 111, 129, 129, 162, 162, 166, 166, 205, 205, 215, 215]}, "(ζ, ζ, ζ)": {"ζ = 0": [0, 0, 0, 66, 66, 66, 125, 125, 125, 144, 144, 190, 190, 190, 200, 200, 200, 251], "ζ = 1/8*": [19, 19, 45, 66, 70, 70, 124, 124, 129, 143, 143, 187, 188, 188, 201, 201, 202, 250], "ζ = 1/4*": [35, 35, 66, 77, 77, 85, 122, 122, 133, 139, 139, 183, 183, 184, 201, 201, 203, 245], "ζ = 3/8*": [47, 47, 65, 83, 83, 114, 122, 122, 130, 134, 134, 177, 177, 186, 200, 200, 205, 238], "ζ = 1/2": [52, 52, 65, 85, 85, 124, 124, 125, 128, 131, 131, 175, 175, 187, 200, 200, 206, 235]}}, "density_of_states": {"bin_width_cm-1": 20, "percent_of_modes": [0, 1, 5, 11, 11, 11, 17, 4, 11, 10, 12, 4, 1]}, "mean_frequency_cm-1": 138, "mean_frequency_by_element_cm-1": {"Ca": 157, "Pd": 129}, "debye_temperature_of_the_mean_frequency_K": 265, "widest_gap_cm-1": 0, "zero_point_energy_meV_per_atom": 25.7, "vibrational_free_energy_meV_per_atom": {"50 K": 25, "100 K": 20, "200 K": -3, "298 K": -37, "600 K": -184, "1000 K": -440}, "vibrational_entropy_J_per_K_mol_atoms": {"50 K": 4.6, "100 K": 14.1, "200 K": 28.5, "298 K": 37.8, "600 K": 54.9, "1000 K": 67.5}, "isochoric_heat_capacity_J_per_K_mol_atoms": {"50 K": 9.2, "100 K": 17.9, "200 K": 22.8, "298 K": 23.9, "600 K": 24.7, "1000 K": 24.8}, "isochoric_specific_heat_at_298_K_J_per_g_K": 0.284, "mean_on_site_force_constant_N_per_m": {"Ca": 63, "Pd": 122}, "rms_displacement_along_one_axis_at_298_K_Å": {"Ca": 0.107, "Pd": 0.092}, "rms_displacement_along_one_axis_at_0_K_Å": {"Ca": 0.055, "Pd": 0.039}}, "ground_state": {"method": "r²SCAN", "program": "dft", "energy_above_hull_meV_per_atom": 0, "magnetic_order": "none"}, "notes_on_the_results": {"notes": ["The zone's boundary is listed only where a wave doubles the cell. The softest mode there has 99% of its kinetic energy on Pd, and moves the atoms mostly across the wavevector. Pd moves furthest.", "The spectrum has no gap wider than 6 cm⁻¹.", "The remaining notes are on the crystal's structure and ground state.", "Learned potentials relaxed some other structures of this formula and put them higher, and DFT didn't calculate them, so one may still be lower."]}, "run_times": {"this_property": ["r²SCAN single point (6 atoms, 10×10×10 k-mesh): 8 s on 4 vCPUs (AMD EPYC).", "r²SCAN single point, 7 runs: from 19 s (6 atoms, 10×10×10 k-mesh) to 48 s (12 atoms, 500 k-points) on 16 vCPUs (AMD EPYC), summing to 4.2 min.", "phonopy, phonon spectrum and thermal properties from given force constants (6 atoms): 1 s on 4 vCPUs (Intel Xeon).", "phonopy, phonon density of states from given force constants (6 atoms): 2 s on 4 vCPUs (Intel Xeon).", "phonopy, phonon dispersion from given force constants (6 atoms): 1 s on 4 vCPUs (Intel Xeon).", "Together these used 67 vCPU-minutes."]}}